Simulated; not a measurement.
{"series": "on hydroxylated hexagonal La₂O₃(0001), with 10.0 OH per nm²: first TiL₄ binds at O–H and loses L as HL; and in this step the grafted group loses L as HL to another O–H", "what_changes": "the ligand L", "about": "These values are gathered from the members' own records, and the series may have further members that aren't given here. A pair of members is compared in the methods that have both. The methods disagree on it if two put it in opposite orders, each by more than any stated margin, and it's otherwise too close to tell if one is within that margin. Signs are counted likewise. A percentage is null where the mean size is within the margin. Agreement between methods doesn't show that they're right.", "quantities": [{"quantity": "the largest rise on the whole way from the reactants to the products, any desorption included, in eV", "methods_and_checks": ["Plane-wave PAW DFT on slabs in the DFT code, with no zero-point terms. A learned potential proposed the structures, r²SCAN+rVV10 converged them, and any other method is a single point on those. This sort of step missed our check against measurements. Against 4 measured apparent activation energies, of silanes with silica's OH and of water with Al–CH₃, with zero-point terms added, r²SCAN+rVV10 was off by 0.27 eV on average (31% of their mean size), and too low in 2. On the same structures the error was 0.26 eV (30%) in HSE06-D3(BJ), 0.28 eV (33%) in rev-vdW-DF2, 0.48 eV (56%) in RPBE. Of 5 differences over 0.3 eV between those cases, r²SCAN+rVV10 had the right sign in 3, and was off by 0.45 eV (55%) on average. One reference was measured in supercritical CO₂, and one is our slope through two measured rates. No barrier of a metal precursor, or on a nitride, was checked. As a rough test of energies, one molecule's ligand exchanges in r²SCAN+rVV10 released this share of a whole cycle's measured heat, which includes the film's condensation: 72% for Al₂O₃. RPBE has no dispersion term, so can put a state that dispersion binds, as it does a large adsorbed molecule, far too high. The methods' agreement is therefore also counted without it."], "members": [{"member": "Cl", "note": "No saddle was found.", "r²SCAN+rVV10": 1.53, "HSE06-D3(BJ)": 1.5, "rev-vdW-DF2": 1.28, "RPBE": 0.64, "ωB97M-V": 1.54}, {"member": "NMe₂", "note": "Its own record lists a doubt.", "r²SCAN+rVV10": 0.18, "HSE06-D3(BJ)": 0.25, "rev-vdW-DF2": 0.13, "RPBE": 0.18, "ωB97M-V": 0.33}], "agreement": {"margin": 0.03, "all methods but RPBE": {"on_each_member's_sign": {"agree": 2, "disagree": 0}, "on_each_pair's_order": {"agree": 1, "disagree": 0}}, "all methods": {"on_each_member's_sign": {"agree": 2, "disagree": 0}, "on_each_pair's_order": {"agree": 1, "disagree": 0}}, "HSE06-D3(BJ) against r²SCAN+rVV10": {"on_each_member's_sign": {"agree": 2, "disagree": 0}, "on_each_pair's_order": {"agree": 1, "disagree": 0}, "mean_difference": 0.02, "mean_absolute_difference_as_percent_of_the_mean_size": 5.8, "mean_absolute_difference_in_changes_between_members_as_percent_of_their_mean_size": 7.4}, "rev-vdW-DF2 against r²SCAN+rVV10": {"on_each_member's_sign": {"agree": 2, "disagree": 0}, "on_each_pair's_order": {"agree": 1, "disagree": 0}, "mean_difference": -0.15, "mean_absolute_difference_as_percent_of_the_mean_size": 17.5, "mean_absolute_difference_in_changes_between_members_as_percent_of_their_mean_size": 14.8}, "ωB97M-V against r²SCAN+rVV10": {"on_each_member's_sign": {"agree": 2, "disagree": 0}, "on_each_pair's_order": {"agree": 1, "disagree": 0}, "mean_difference": 0.08, "mean_absolute_difference_as_percent_of_the_mean_size": 9.4, "mean_absolute_difference_in_changes_between_members_as_percent_of_their_mean_size": 10.4}, "RPBE against r²SCAN+rVV10": {"on_each_member's_sign": {"agree": 2, "disagree": 0}, "on_each_pair's_order": {"agree": 1, "disagree": 0}, "mean_difference": -0.445, "mean_absolute_difference_as_percent_of_the_mean_size": 52.0, "mean_absolute_difference_in_changes_between_members_as_percent_of_their_mean_size": 65.9}}}, {"quantity": "the reaction energy, in eV", "methods_and_checks": ["Plane-wave PAW DFT on slabs in the DFT code, with no zero-point terms. A learned potential proposed the structures, r²SCAN+rVV10 converged them, and any other method is a single point on those. This sort of step missed our check against measurements. Against 4 measured apparent activation energies, of silanes with silica's OH and of water with Al–CH₃, with zero-point terms added, r²SCAN+rVV10 was off by 0.27 eV on average (31% of their mean size), and too low in 2. On the same structures the error was 0.26 eV (30%) in HSE06-D3(BJ), 0.28 eV (33%) in rev-vdW-DF2, 0.48 eV (56%) in RPBE. Of 5 differences over 0.3 eV between those cases, r²SCAN+rVV10 had the right sign in 3, and was off by 0.45 eV (55%) on average. One reference was measured in supercritical CO₂, and one is our slope through two measured rates. No barrier of a metal precursor, or on a nitride, was checked. As a rough test of energies, one molecule's ligand exchanges in r²SCAN+rVV10 released this share of a whole cycle's measured heat, which includes the film's condensation: 72% for Al₂O₃. RPBE has no dispersion term, so can put a state that dispersion binds, as it does a large adsorbed molecule, far too high. The methods' agreement is therefore also counted without it."], "members": [{"member": "Cl", "r²SCAN+rVV10": 1.53, "HSE06-D3(BJ)": 1.5, "rev-vdW-DF2": 1.28, "RPBE": 0.64, "ωB97M-V": 1.54}, {"member": "NMe₂", "note": "Its own record lists a doubt.", "r²SCAN+rVV10": 0.06, "HSE06-D3(BJ)": 0.0, "rev-vdW-DF2": -0.07, "RPBE": -1.12, "ωB97M-V": 0.0}], "agreement": {"margin": 0.03, "all methods but RPBE": {"on_each_member's_sign": {"agree": 1, "disagree": 1}, "on_each_pair's_order": {"agree": 1, "disagree": 0}}, "all methods": {"on_each_member's_sign": {"agree": 1, "disagree": 1}, "on_each_pair's_order": {"agree": 1, "disagree": 0}}, "HSE06-D3(BJ) against r²SCAN+rVV10": {"on_each_member's_sign": {"agree": 1, "disagree": 0, "too_close_to_tell": 1}, "on_each_pair's_order": {"agree": 1, "disagree": 0}, "mean_difference": -0.045, "mean_absolute_difference_as_percent_of_the_mean_size": 5.7, "mean_absolute_difference_in_changes_between_members_as_percent_of_their_mean_size": 2.0}, "rev-vdW-DF2 against r²SCAN+rVV10": {"on_each_member's_sign": {"agree": 1, "disagree": 1}, "on_each_pair's_order": {"agree": 1, "disagree": 0}, "mean_difference": -0.19, "mean_absolute_difference_as_percent_of_the_mean_size": 23.9, "mean_absolute_difference_in_changes_between_members_as_percent_of_their_mean_size": 8.2}, "ωB97M-V against r²SCAN+rVV10": {"on_each_member's_sign": {"agree": 1, "disagree": 0, "too_close_to_tell": 1}, "on_each_pair's_order": {"agree": 1, "disagree": 0}, "mean_difference": -0.025, "mean_absolute_difference_as_percent_of_the_mean_size": 4.4, "mean_absolute_difference_in_changes_between_members_as_percent_of_their_mean_size": 4.8}, "RPBE against r²SCAN+rVV10": {"on_each_member's_sign": {"agree": 1, "disagree": 1}, "on_each_pair's_order": {"agree": 1, "disagree": 0}, "mean_difference": -1.04, "mean_absolute_difference_as_percent_of_the_mean_size": 130.2, "mean_absolute_difference_in_changes_between_members_as_percent_of_their_mean_size": 19.7}}}]}